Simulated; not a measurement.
{"formula": "RbNiVS3", "space_group": "P2_1/m", "property": "magnetic ordering temperature, exchange couplings and magnons", "method": {"name": "r²SCAN linear response, with a classical Monte Carlo", "program": "The DFT code and UppASD 6.0.2"}, "notes": ["The spins are turned slightly, with all the electrons free to relax, and the energy is mapped on E = −Σ J e·e over pairs of unit vectors, so a positive J favours parallel spins.", "The Curie–Weiss temperature is much rougher than an ordering temperature, and can have the wrong sign where couplings compete.", "A coupling's neighbours are the number of such pairs that an atom of its first site has, on average.", "An element's sites are numbered as they come in the structure.", "The remaining notes are on the crystal's structure and ground state.", "Without a U, r²SCAN can turn an insulating sulfide or selenide with moments into a metal, as r²SCAN did GaV₄S₈ in our tests, though most such metals had no gap in HSE06 either.", "r²SCAN can give a metal moments that are too large, or that the real one lacks, and can choose the wrong order."], "caution": "Some of these results are doubtful; see the notes after them.", "values": {"curie_temperature_K": 273, "mean_field_temperature_K": 412, "curie_weiss_temperature_K": 412, "model_keeps_the_order": true, "magnon_bandwidth_meV": 191, "mean_spins_by_hirshfeld_partitioning_μB": {"V": 1.5}, "chief_couplings": [{"pair": "V–V", "distance_Å": 3.57, "neighbours": 2, "J_meV": 17.9}, {"pair": "V–V", "distance_Å": 3.69, "neighbours": 2, "J_meV": 11.1}, {"pair": "V–V", "distance_Å": 6.25, "neighbours": 2, "J_meV": 2.1}, {"pair": "V–V", "distance_Å": 6.47, "neighbours": 2, "J_meV": 9.5}, {"pair": "V–V", "distance_Å": 7.14, "neighbours": 2, "J_meV": 4.9}, {"pair": "V–V", "distance_Å": 7.25, "neighbours": 2, "J_meV": 0.17}, {"pair": "V–V", "distance_Å": 8.2, "neighbours": 2, "J_meV": 4.9}, {"pair": "V–V", "distance_Å": 9.49, "neighbours": 2, "J_meV": 0.9}]}, "structure": {"cell": {"a": 8.505, "b": 3.571, "c": 9.378, "beta": 118.4}, "sites": [["Rb", "2e", 0.0171, 0.25, 0.2556], ["Ni", "2e", 0.5178, 0.25, 0.601], ["V", "2e", 0.4662, 0.25, 0.1552], ["S", "2e", 0.3434, 0.25, 0.864], ["S", "2e", 0.6578, 0.25, 0.4406], ["S", "2e", 0.7287, 0.25, 0.8558]], "relaxed_in": "r²SCAN", "starting_structure": "a calculated one from the Open Quantum Materials Database"}, "ground_state": {"method": "r²SCAN", "program": "dft", "energy_above_hull_meV_per_atom": 50, "magnetic_order": "ferrimagnetic", "kind_of_order_is_decided_in_this_method": false}, "notes_on_the_results": {"notes": ["In this calculation it is a metal. The moments on Ni (0.88 μB), S2 (0.17 μB) and S3 (0.12 μB) count as induced, and not as spins. Induced moments are by Hirshfeld's partitioning. The spins of V are given the atoms' own moments, by Hirshfeld's partitioning, since the DFT code's figure for the moment that turns with each is much smaller, or of the other sign. The magnons depend on that choice, and are rough.", "All of one atom's couplings add up to: V +107 meV. The model fades them out between 12 and 24 Å, and each sum is of the faded ones, though the chief couplings are given whole.", "In the model this order is stable against every small turn, so no spiral, canting or other order lies lower.", "In one direction its order has next to no stiffness, since its layers or chains are hardly coupled or since couplings cancel, and a lone layer or chain of such spins never quite orders. So the Monte Carlo's figure is only an estimate: the temperature at which the order spreads across the finite sample that was simulated, or across one of its layers. Whether and where the real crystal orders would depend on its anisotropy and on quantum fluctuations, which are left out.", "The magnons are from linear spin-wave theory without anisotropy, and the stiffness D of ħω = Dq² is 2040 meV Å², the geometric mean of three principal values that run from 200 to 7200. That is an exchange stiffness A of 1.7 pJ/m. The stiffness is for the crystal's own net moment, which is 0.17 times the sum of the model's spins. With the two so far apart, neither stiffness is given as a value. The higher magnons would be broadened by the electrons' spin flips.", "The response is on a k-mesh of 432 points, with a smearing of 0.1 eV.", "A metal's distant couplings converge slowly. In our test on 142 metals of up to 16 atoms, by the force theorem, a k-mesh 1.5 times as fine, with the couplings faded out by 36 Å, changed the mean-field temperature by a median 1%. It changed those stiffnesses and magnon speeds that we would give as values by a median 3%, and one in ten by over 14%, and it reversed the order's stability against small turns in 9 of the metals."]}, "run_times": {"this_property": ["r²SCAN single point (12 atoms, 72 k-points, spin-polarised, light settings): 25 s on 4 vCPUs (Intel Xeon).", "r²SCAN single point with exchange couplings (12 atoms, 432 k-points, spin-polarised): 15 min on 16 vCPUs (Intel Xeon).", "UppASD, classical Heisenberg Monte Carlo temperature scan with the model's ground state and spin waves (2 spins and 462 couplings per cell, supercells of some thousands of spins): 2.9 min on 2 vCPUs (Intel Xeon).", "Together these used 4.0 vCPU-hours."]}}